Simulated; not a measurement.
{"series": "Ions by the loss of X from SiH3X, in the gas", "what_changes": "the ligand X", "about": "These values are gathered from the members' own records, and the series may have further members that aren't given here. A pair of members is compared in the methods that have both. The methods disagree on it if two put it in opposite orders, each by more than any stated margin, and it's otherwise too close to tell if one is within that margin. Signs are counted likewise. A percentage is null where the mean size is within the margin. Agreement between methods doesn't show that they're right.", "quantities": [{"quantity": "the threshold at 0 K of dissociative attachment, with the electron on what is lost, in eV", "methods_and_checks": ["A threshold is the least energy that an electron has to bring for the parts at rest, with no barrier or resonance calculated, and a negative one means that the step gives out energy. Single points in PySCF, in a triple-zeta basis with diffuse functions (quadruple zeta for CCSD(T)), on ωB97X-D3(BJ) structures, with a shared spin–orbit shift and, unless the value is vertical, zero-point energy. A member may never have been made. Each ion has the lowest form that any start reached. Other isomers weren't searched for, and may lie lower. Thresholds of attachment aren't checked against measurements."], "members": [{"member": "e⁻ + SiCpH3 → SiH3 + Cp⁻ (X = Cp)", "ωB97M-V": 1.22, "PBE0-D3(BJ)": 1.13, "r²SCAN-D4": 1.02, "B2GP-PLYP-D3(BJ)": 1.16, "CCSD(T)": 1.2}, {"member": "e⁻ + Si(allyl)H3 → SiH3 + allyl⁻ (X = allyl, allyl)", "ωB97M-V": 2.61, "PBE0-D3(BJ)": 2.48, "r²SCAN-D4": 2.33, "B2GP-PLYP-D3(BJ)": 2.56, "CCSD(T)": 2.59}, {"member": "e⁻ + SiH4 → SiH3 + H⁻ (X = H)", "ωB97M-V": 3.16, "PBE0-D3(BJ)": 3.12, "r²SCAN-D4": 3.03, "B2GP-PLYP-D3(BJ)": 3.31, "CCSD(T)": 3.17}, {"member": "e⁻ + SiH3Me → SiH3 + CH3⁻ (X = Me)", "ωB97M-V": 3.76, "PBE0-D3(BJ)": 3.71, "r²SCAN-D4": 3.58, "B2GP-PLYP-D3(BJ)": 3.73, "CCSD(T)": 3.68}, {"member": "e⁻ + SiH3Et → SiH3 + C2H5⁻ (X = Et)", "ωB97M-V": 3.87, "PBE0-D3(BJ)": 3.81, "r²SCAN-D4": 3.67, "B2GP-PLYP-D3(BJ)": 3.85, "CCSD(T)": 3.79}, {"member": "e⁻ + SiH3(nPr) → SiH3 + nPr⁻ (X = nPr, propyl)", "ωB97M-V": 3.71, "PBE0-D3(BJ)": 3.63, "r²SCAN-D4": 3.47, "B2GP-PLYP-D3(BJ)": 3.66, "CCSD(T)": 3.62}, {"member": "e⁻ + SiH3(iPr) → SiH3 + iPr⁻ (X = iPr, isopropyl)", "ωB97M-V": 3.75, "PBE0-D3(BJ)": 3.64, "r²SCAN-D4": 3.47, "B2GP-PLYP-D3(BJ)": 3.7, "CCSD(T)": 3.66}, {"member": "e⁻ + SiH3(nBu) → SiH3 + nBu⁻ (X = nBu, butyl)", "ωB97M-V": 3.69, "PBE0-D3(BJ)": 3.62, "r²SCAN-D4": 3.46, "B2GP-PLYP-D3(BJ)": 3.66, "CCSD(T)": 3.6}, {"member": "e⁻ + SiH3(iBu) → SiH3 + iBu⁻ (X = iBu, isobutyl)", "ωB97M-V": 3.6, "PBE0-D3(BJ)": 3.53, "r²SCAN-D4": 3.36, "B2GP-PLYP-D3(BJ)": 3.56, "CCSD(T)": 3.51}, {"member": "e⁻ + SiH3(tBu) → SiH3 + tBu⁻ (X = tBu, tert-butyl)", "ωB97M-V": 3.52, "PBE0-D3(BJ)": 3.37, "r²SCAN-D4": 3.17, "B2GP-PLYP-D3(BJ)": 3.43, "CCSD(T)": 3.39}, {"member": "e⁻ + SiH3(CH2tBu) → SiH3 + CH2tBu⁻ (X = CH2tBu, neopentyl)", "ωB97M-V": 3.56, "PBE0-D3(BJ)": 3.51, "r²SCAN-D4": 3.33, "B2GP-PLYP-D3(BJ)": 3.53, "CCSD(T)": 3.46}, {"member": "e⁻ + SiH3(CH2SiMe3) → SiH3 + CH2SiMe3⁻ (X = CH2SiMe3, trimethylsilylmethyl)", "ωB97M-V": 2.94, "PBE0-D3(BJ)": 2.91, "r²SCAN-D4": 2.75, "B2GP-PLYP-D3(BJ)": 2.92, "CCSD(T)": 2.83}, {"member": "e⁻ + SiH3(CH2Ph) → SiH3 + CH2Ph⁻ (X = CH2Ph, benzyl)", "ωB97M-V": 2.38, "PBE0-D3(BJ)": 2.23, "r²SCAN-D4": 2.06, "B2GP-PLYP-D3(BJ)": 2.33, "CCSD(T)": 2.31}, {"member": "e⁻ + SiH3(CF3) → SiH3 + CF3⁻ (X = CF3, trifluoromethyl)", "ωB97M-V": 1.89, "PBE0-D3(BJ)": 1.91, "r²SCAN-D4": 1.8, "B2GP-PLYP-D3(BJ)": 1.9, "CCSD(T)": 1.88}, {"member": "e⁻ + SiH3(vinyl) → SiH3 + C2H3⁻ (X = vinyl, vinyl)", "ωB97M-V": 3.43, "PBE0-D3(BJ)": 3.41, "r²SCAN-D4": 3.29, "B2GP-PLYP-D3(BJ)": 3.46, "CCSD(T)": 3.4}, {"member": "e⁻ + SiH3Ph → SiH3 + Ph⁻ (X = Ph)", "ωB97M-V": 3.08, "PBE0-D3(BJ)": 3.07, "r²SCAN-D4": 2.95, "B2GP-PLYP-D3(BJ)": 3.11, "CCSD(T)": 3.04}, {"member": "e⁻ + SiH3(SiMe3) → SiH3 + SiMe3⁻ (X = SiMe3, trimethylsilyl)", "ωB97M-V": 2.49, "PBE0-D3(BJ)": 2.53, "r²SCAN-D4": 2.42, "B2GP-PLYP-D3(BJ)": 2.53, "CCSD(T)": 2.43}, {"member": "e⁻ + SiH3F → SiH3 + F⁻ (X = F)", "ωB97M-V": 3.11, "PBE0-D3(BJ)": 2.95, "r²SCAN-D4": 2.96, "B2GP-PLYP-D3(BJ)": 3.04, "CCSD(T)": 3.1}, {"member": "e⁻ + SiH3Cl → SiH3 + Cl⁻ (X = Cl)", "ωB97M-V": 1.11, "PBE0-D3(BJ)": 1.02, "r²SCAN-D4": 0.95, "B2GP-PLYP-D3(BJ)": 1.07, "CCSD(T)": 1.08}, {"member": "e⁻ + SiH3Br → SiH3 + Br⁻ (X = Br)", "ωB97M-V": 0.67, "PBE0-D3(BJ)": 0.59, "r²SCAN-D4": 0.51, "B2GP-PLYP-D3(BJ)": 0.63, "CCSD(T)": 0.61}, {"member": "e⁻ + SiH3I → SiH3 + I⁻ (X = I)", "ωB97M-V": 0.18, "PBE0-D3(BJ)": 0.14, "r²SCAN-D4": 0.03, "B2GP-PLYP-D3(BJ)": 0.19, "CCSD(T)": 0.13}, {"member": "e⁻ + SiH3(NCO) → SiH3 + NCO⁻ (X = NCO, isocyanato)", "ωB97M-V": 1.5, "PBE0-D3(BJ)": 1.44, "r²SCAN-D4": 1.39, "B2GP-PLYP-D3(BJ)": 1.46, "CCSD(T)": 1.38}, {"member": "e⁻ + SiH3(NH2) → SiH3 + NH2⁻ (X = NH2, amido)", "ωB97M-V": 3.73, "PBE0-D3(BJ)": 3.63, "r²SCAN-D4": 3.52, "B2GP-PLYP-D3(BJ)": 3.66, "CCSD(T)": 3.61}, {"member": "e⁻ + SiH3(NHMe) → SiH3 + NHMe⁻ (X = NHMe, methylamido)", "ωB97M-V": 3.72, "PBE0-D3(BJ)": 3.6, "r²SCAN-D4": 3.47, "B2GP-PLYP-D3(BJ)": 3.68, "CCSD(T)": 3.64}, {"member": "e⁻ + SiH3(NHtBu) → SiH3 + NHtBu⁻ (X = NHtBu, tert-butylamido)", "ωB97M-V": 3.42, "PBE0-D3(BJ)": 3.3, "r²SCAN-D4": 3.14, "B2GP-PLYP-D3(BJ)": 3.36, "CCSD(T)": 3.3}, {"member": "e⁻ + SiH3(NMe2) → SiH3 + NMe2⁻ (X = NMe2, dimethylamido)", "ωB97M-V": 3.37, "PBE0-D3(BJ)": 3.2, "r²SCAN-D4": 3.04, "B2GP-PLYP-D3(BJ)": 3.33, "CCSD(T)": 3.32}, {"member": "e⁻ + SiH3(NEtMe) → SiH3 + NEtMe⁻ (X = NEtMe, ethylmethylamido)", "ωB97M-V": 3.24, "PBE0-D3(BJ)": 3.08, "r²SCAN-D4": 2.9, "B2GP-PLYP-D3(BJ)": 3.19, "CCSD(T)": 3.18}, {"member": "e⁻ + SiH3(NEt2) → SiH3 + NEt2⁻ (X = NEt2, diethylamido)", "ωB97M-V": 3.12, "PBE0-D3(BJ)": 2.96, "r²SCAN-D4": 2.78, "B2GP-PLYP-D3(BJ)": 3.08, "CCSD(T)": 3.05}, {"member": "e⁻ + SiH3(NiPr2) → SiH3 + NiPr2⁻ (X = NiPr2, diisopropylamido)", "ωB97M-V": 3.05, "PBE0-D3(BJ)": 2.91, "r²SCAN-D4": 2.71, "B2GP-PLYP-D3(BJ)": 2.99, "CCSD(T)": 2.94}, {"member": "e⁻ + SiH3(NsBu2) → SiH3 + NsBu2⁻ (X = NsBu2, di-sec-butylamido)", "ωB97M-V": 2.93, "PBE0-D3(BJ)": 2.79, "r²SCAN-D4": 2.57, "B2GP-PLYP-D3(BJ)": 2.88, "CCSD(T)": 2.82}, {"member": "e⁻ + SiH3(NC4H8) → SiH3 + NC4H8⁻ (X = NC4H8, pyrrolidino)", "ωB97M-V": 3.3, "PBE0-D3(BJ)": 3.14, "r²SCAN-D4": 2.94, "B2GP-PLYP-D3(BJ)": 3.24, "CCSD(T)": 3.18}, {"member": "e⁻ + SiH3(NSi2H6) → SiH3 + NSi2H6⁻ (X = NSi2H6, disilylamido)", "ωB97M-V": 1.71, "PBE0-D3(BJ)": 1.59, "r²SCAN-D4": 1.43, "B2GP-PLYP-D3(BJ)": 1.76, "CCSD(T)": 1.66}, {"member": "e⁻ + SiH3(hmds) → SiH3 + hmds⁻ (X = hmds, bis(trimethylsilyl)amido)", "ωB97M-V": 2.02, "PBE0-D3(BJ)": 1.95, "r²SCAN-D4": 1.76, "B2GP-PLYP-D3(BJ)": 2.01}, {"member": "e⁻ + SiH3(OH) → SiH3 + OH⁻ (X = OH, hydroxo)", "ωB97M-V": 3.55, "PBE0-D3(BJ)": 3.43, "r²SCAN-D4": 3.37, "B2GP-PLYP-D3(BJ)": 3.46, "CCSD(T)": 3.46}, {"member": "e⁻ + SiH3(OMe) → SiH3 + OCH3⁻ (X = OMe, methoxo)", "ωB97M-V": 3.22, "PBE0-D3(BJ)": 3.02, "r²SCAN-D4": 2.95, "B2GP-PLYP-D3(BJ)": 3.19, "CCSD(T)": 3.19}, {"member": "e⁻ + SiH3(OEt) → SiH3 + OEt⁻ (X = OEt, ethoxo)", "ωB97M-V": 3.13, "PBE0-D3(BJ)": 2.93, "r²SCAN-D4": 2.83, "B2GP-PLYP-D3(BJ)": 3.09, "CCSD(T)": 3.08}, {"member": "e⁻ + SiH3(OiPr) → SiH3 + OiPr⁻ (X = OiPr, isopropoxo)", "ωB97M-V": 3.03, "PBE0-D3(BJ)": 2.85, "r²SCAN-D4": 2.74, "B2GP-PLYP-D3(BJ)": 2.99, "CCSD(T)": 2.97}, {"member": "e⁻ + SiH3(OtBu) → SiH3 + OtBu⁻ (X = OtBu, tert-butoxo)", "ωB97M-V": 2.98, "PBE0-D3(BJ)": 2.81, "r²SCAN-D4": 2.69, "B2GP-PLYP-D3(BJ)": 2.94, "CCSD(T)": 2.91}, {"member": "e⁻ + SiH3(OCH2CF3) → SiH3 + OCH2CF3⁻ (X = OCH2CF3, 2,2,2-trifluoroethoxo)", "ωB97M-V": 2.31, "PBE0-D3(BJ)": 2.13, "r²SCAN-D4": 2.04, "B2GP-PLYP-D3(BJ)": 2.28, "CCSD(T)": 2.28}, {"member": "e⁻ + SiH3(OPh) → SiH3 + OPh⁻ (X = OPh, phenoxo)", "ωB97M-V": 1.76, "PBE0-D3(BJ)": 1.55, "r²SCAN-D4": 1.47, "B2GP-PLYP-D3(BJ)": 1.71, "CCSD(T)": 1.71}, {"member": "e⁻ + (SiH3)2O → SiH3 + SiH3O⁻ (X = OSiH3, siloxo)", "ωB97M-V": 2.31, "PBE0-D3(BJ)": 2.15, "r²SCAN-D4": 2.06, "B2GP-PLYP-D3(BJ)": 2.32, "CCSD(T)": 2.27}, {"member": "e⁻ + SiH3(OSiMe3) → SiH3 + OSiMe3⁻ (X = OSiMe3, trimethylsiloxo)", "ωB97M-V": 2.61, "PBE0-D3(BJ)": 2.5, "r²SCAN-D4": 2.39, "B2GP-PLYP-D3(BJ)": 2.59, "CCSD(T)": 2.51}, {"member": "e⁻ + SiH3(SH) → SiH3 + SH⁻ (X = SH, sulfanyl)", "ωB97M-V": 1.5, "PBE0-D3(BJ)": 1.45, "r²SCAN-D4": 1.35, "B2GP-PLYP-D3(BJ)": 1.48, "CCSD(T)": 1.44}, {"member": "e⁻ + SiH3(SMe) → SiH3 + SMe⁻ (X = SMe, methanethiolato)", "ωB97M-V": 1.81, "PBE0-D3(BJ)": 1.78, "r²SCAN-D4": 1.68, "B2GP-PLYP-D3(BJ)": 1.8, "CCSD(T)": 1.75}, {"member": "e⁻ + SiH3(StBu) → SiH3 + StBu⁻ (X = StBu, tert-butanethiolato)", "ωB97M-V": 1.61, "PBE0-D3(BJ)": 1.59, "r²SCAN-D4": 1.46, "B2GP-PLYP-D3(BJ)": 1.59, "CCSD(T)": 1.52}, {"member": "e⁻ + SiH3(OAc) → SiH3 + OAc⁻ (X = OAc, acetato)", "ωB97M-V": 1.72, "PBE0-D3(BJ)": 1.54, "r²SCAN-D4": 1.49, "B2GP-PLYP-D3(BJ)": 1.67, "CCSD(T)": 1.67}, {"member": "e⁻ + SiH3(hfac) → SiH3 + hfac⁻ (X = hfac, hexafluoroacetylacetonato)", "ωB97M-V": 0.18, "PBE0-D3(BJ)": -0.04, "r²SCAN-D4": -0.16, "B2GP-PLYP-D3(BJ)": 0.11}, {"member": "e⁻ + SiH3(Me-amd) → SiH3 + Me-amd⁻ (X = Me-amd, N,N'-dimethylacetamidinato)", "ωB97M-V": 2.27, "PBE0-D3(BJ)": 2.15, "r²SCAN-D4": 1.98, "B2GP-PLYP-D3(BJ)": 2.22, "CCSD(T)": 2.18}, {"member": "e⁻ + SiH3(iPr-amd) → SiH3 + iPr-amd⁻ (X = iPr-amd, N,N'-diisopropylacetamidinato)", "ωB97M-V": 2.03, "PBE0-D3(BJ)": 1.93, "r²SCAN-D4": 1.74, "B2GP-PLYP-D3(BJ)": 1.98}, {"member": "e⁻ + SiH3(dmae) → SiH3 + dmae⁻ (X = dmae, 2-dimethylaminoethoxo)", "ωB97M-V": 3.02, "PBE0-D3(BJ)": 2.82, "r²SCAN-D4": 2.68, "B2GP-PLYP-D3(BJ)": 2.97, "CCSD(T)": 2.95}, {"member": "e⁻ + SiH3(dmp) → SiH3 + dmp⁻ (X = dmp, 3-dimethylaminopropyl)", "ωB97M-V": 3.68, "PBE0-D3(BJ)": 3.63, "r²SCAN-D4": 3.44, "B2GP-PLYP-D3(BJ)": 3.66, "CCSD(T)": 3.59}], "agreement": {"margin": 0.05, "all methods": {"on_each_member's_sign": {"agree": 49, "disagree": 1, "too_close_to_tell": 1}, "on_each_pair's_order": {"agree": 1176, "disagree": 13, "too_close_to_tell": 86}}, "PBE0-D3(BJ) against ωB97M-V": {"on_each_member's_sign": {"agree": 50, "disagree": 0, "too_close_to_tell": 1}, "on_each_pair's_order": {"agree": 1193, "disagree": 3, "too_close_to_tell": 79}, "mean_difference": -0.107, "mean_absolute_difference_as_percent_of_the_mean_size": 4.1, "mean_absolute_difference_in_changes_between_members_as_percent_of_their_mean_size": 6.8}, "r²SCAN-D4 against ωB97M-V": {"on_each_member's_sign": {"agree": 49, "disagree": 1, "too_close_to_tell": 1}, "on_each_pair's_order": {"agree": 1187, "disagree": 8, "too_close_to_tell": 80}, "mean_difference": -0.237, "mean_absolute_difference_as_percent_of_the_mean_size": 8.9, "mean_absolute_difference_in_changes_between_members_as_percent_of_their_mean_size": 8.4}, "B2GP-PLYP-D3(BJ) against ωB97M-V": {"on_each_member's_sign": {"agree": 51, "disagree": 0}, "on_each_pair's_order": {"agree": 1201, "disagree": 3, "too_close_to_tell": 71}, "mean_difference": -0.0302, "mean_absolute_difference_as_percent_of_the_mean_size": 1.6, "mean_absolute_difference_in_changes_between_members_as_percent_of_their_mean_size": 3.6}, "CCSD(T) against ωB97M-V": {"on_each_member's_sign": {"agree": 48, "disagree": 0}, "on_each_pair's_order": {"agree": 1066, "disagree": 0, "too_close_to_tell": 62}, "mean_difference": -0.0685, "mean_absolute_difference_as_percent_of_the_mean_size": 2.5, "mean_absolute_difference_in_changes_between_members_as_percent_of_their_mean_size": 3.8}}}, {"quantity": "the threshold at 0 K of dissociative ionisation, in eV", "methods_and_checks": ["A threshold is the least energy that an electron has to bring for the parts at rest, with no barrier or resonance calculated, and a negative one means that the step gives out energy. Single points in PySCF, in a triple-zeta basis with diffuse functions (quadruple zeta for CCSD(T)), on ωB97X-D3(BJ) structures, with a shared spin–orbit shift and, unless the value is vertical, zero-point energy. A member may never have been made. Each ion has the lowest form that any start reached. Other isomers weren't searched for, and may lie lower. The check that follows covers only the members that are marked as within it. On 16 measured thresholds of dissociative ionisation (of halomethanes, three hydrides and three carbonyls), ωB97M-V is off by a mean of 0.25 eV (2.1%), which passes the limit of 3% that was set beforehand, as do its trends."], "members": [{"member": "e⁻ + SiCpH3 → SiH3⁺ + Cp + 2 e⁻ (X = Cp)", "ωB97M-V": 10.98, "PBE0-D3(BJ)": 11.08, "r²SCAN-D4": 11.05, "B2GP-PLYP-D3(BJ)": 11.01, "CCSD(T)": 11.11}, {"member": "e⁻ + Si(allyl)H3 → SiH3⁺ + allyl + 2 e⁻ (X = allyl, allyl)", "ωB97M-V": 11.07, "PBE0-D3(BJ)": 11.1, "r²SCAN-D4": 11.01, "B2GP-PLYP-D3(BJ)": 11.04, "CCSD(T)": 11.16}, {"member": "e⁻ + SiH4 → SiH3⁺ + H + 2 e⁻ (X = H)", "ωB97M-V": 11.89, "PBE0-D3(BJ)": 11.93, "r²SCAN-D4": 12.05, "B2GP-PLYP-D3(BJ)": 11.83, "CCSD(T)": 11.99}, {"member": "e⁻ + SiH3Me → SiH3⁺ + CH3 + 2 e⁻ (X = Me)", "ωB97M-V": 11.79, "PBE0-D3(BJ)": 11.85, "r²SCAN-D4": 11.79, "B2GP-PLYP-D3(BJ)": 11.69, "CCSD(T)": 11.82}, {"member": "e⁻ + SiH3Et → SiH3⁺ + C2H5 + 2 e⁻ (X = Et)", "ωB97M-V": 11.6, "PBE0-D3(BJ)": 11.65, "r²SCAN-D4": 11.58, "B2GP-PLYP-D3(BJ)": 11.53, "CCSD(T)": 11.66}, {"member": "e⁻ + SiH3(nPr) → SiH3⁺ + nPr + 2 e⁻ (X = nPr, propyl)", "ωB97M-V": 11.61, "PBE0-D3(BJ)": 11.67, "r²SCAN-D4": 11.6, "B2GP-PLYP-D3(BJ)": 11.54, "CCSD(T)": 11.69}, {"member": "e⁻ + SiH3(iPr) → SiH3⁺ + iPr + 2 e⁻ (X = iPr, isopropyl)", "ωB97M-V": 11.43, "PBE0-D3(BJ)": 11.46, "r²SCAN-D4": 11.39, "B2GP-PLYP-D3(BJ)": 11.37, "CCSD(T)": 11.53}, {"member": "e⁻ + SiH3(nBu) → SiH3⁺ + nBu + 2 e⁻ (X = nBu, butyl)", "ωB97M-V": 11.63, "PBE0-D3(BJ)": 11.68, "r²SCAN-D4": 11.61, "B2GP-PLYP-D3(BJ)": 11.57, "CCSD(T)": 11.71}, {"member": "e⁻ + SiH3(iBu) → SiH3⁺ + iBu + 2 e⁻ (X = iBu, isobutyl)", "ωB97M-V": 11.64, "PBE0-D3(BJ)": 11.68, "r²SCAN-D4": 11.61, "B2GP-PLYP-D3(BJ)": 11.56, "CCSD(T)": 11.71}, {"member": "e⁻ + SiH3(tBu) → SiH3⁺ + tBu + 2 e⁻ (X = tBu, tert-butyl)", "ωB97M-V": 11.35, "PBE0-D3(BJ)": 11.34, "r²SCAN-D4": 11.28, "B2GP-PLYP-D3(BJ)": 11.31, "CCSD(T)": 11.47}, {"member": "e⁻ + SiH3(CH2tBu) → SiH3⁺ + CH2tBu + 2 e⁻ (X = CH2tBu, neopentyl)", "ωB97M-V": 11.65, "PBE0-D3(BJ)": 11.69, "r²SCAN-D4": 11.62, "B2GP-PLYP-D3(BJ)": 11.57, "CCSD(T)": 11.71}, {"member": "e⁻ + SiH3(CH2SiMe3) → SiH3⁺ + CH2SiMe3 + 2 e⁻ (X = CH2SiMe3, trimethylsilylmethyl)", "ωB97M-V": 11.78, "PBE0-D3(BJ)": 11.85, "r²SCAN-D4": 11.78, "B2GP-PLYP-D3(BJ)": 11.72, "CCSD(T)": 11.84}, {"member": "e⁻ + SiH3(CH2Ph) → SiH3⁺ + CH2Ph + 2 e⁻ (X = CH2Ph, benzyl)", "note": "In the reference determinant of B2GP-PLYP-D3(BJ), CH2Ph is a mixture of spins (⟨S²⟩ is 0.95, against 0.75 for a pure doublet), which makes B2GP-PLYP-D3(BJ) less sure.", "ωB97M-V": 11.23, "PBE0-D3(BJ)": 11.27, "r²SCAN-D4": 11.18, "B2GP-PLYP-D3(BJ)": 11.32, "CCSD(T)": 11.31}, {"member": "e⁻ + SiH3(CF3) → SiH3⁺ + CF3 + 2 e⁻ (X = CF3, trifluoromethyl)", "ωB97M-V": 11.7, "PBE0-D3(BJ)": 11.63, "r²SCAN-D4": 11.64, "B2GP-PLYP-D3(BJ)": 11.57, "CCSD(T)": 11.74}, {"member": "e⁻ + SiH3(vinyl) → SiH3⁺ + C2H3 + 2 e⁻ (X = vinyl, vinyl)", "ωB97M-V": 12.1, "PBE0-D3(BJ)": 12.16, "r²SCAN-D4": 12.09, "B2GP-PLYP-D3(BJ)": 12.08, "CCSD(T)": 12.17}, {"member": "e⁻ + SiH3Ph → SiH3⁺ + Ph + 2 e⁻ (X = Ph)", "ωB97M-V": 12.17, "PBE0-D3(BJ)": 12.21, "r²SCAN-D4": 12.14, "B2GP-PLYP-D3(BJ)": 12.18, "CCSD(T)": 12.26}, {"member": "e⁻ + Si2H6 → SiH3⁺ + SiH3 + 2 e⁻ (X = SiH3, silyl)", "ωB97M-V": 11.26, "PBE0-D3(BJ)": 11.38, "r²SCAN-D4": 11.35, "B2GP-PLYP-D3(BJ)": 11.22, "CCSD(T)": 11.32}, {"member": "e⁻ + SiH3(SiMe3) → SiH3⁺ + SiMe3 + 2 e⁻ (X = SiMe3, trimethylsilyl)", "ωB97M-V": 11.38, "PBE0-D3(BJ)": 11.47, "r²SCAN-D4": 11.44, "B2GP-PLYP-D3(BJ)": 11.32, "CCSD(T)": 11.44}, {"member": "e⁻ + SiH3F → SiH3⁺ + F + 2 e⁻ (X = F)", "ωB97M-V": 14.42, "PBE0-D3(BJ)": 14.4, "r²SCAN-D4": 14.59, "B2GP-PLYP-D3(BJ)": 14.41, "CCSD(T)": 14.54}, {"member": "e⁻ + SiH3Cl → SiH3⁺ + Cl + 2 e⁻ (X = Cl)", "ωB97M-V": 12.67, "PBE0-D3(BJ)": 12.76, "r²SCAN-D4": 12.86, "B2GP-PLYP-D3(BJ)": 12.59, "CCSD(T)": 12.7}, {"member": "e⁻ + SiH3Br → SiH3⁺ + Br + 2 e⁻ (X = Br)", "ωB97M-V": 11.88, "PBE0-D3(BJ)": 12.08, "r²SCAN-D4": 12.18, "B2GP-PLYP-D3(BJ)": 11.88, "CCSD(T)": 11.97}, {"member": "e⁻ + SiH3I → SiH3⁺ + I + 2 e⁻ (X = I)", "ωB97M-V": 11.08, "PBE0-D3(BJ)": 11.33, "r²SCAN-D4": 11.37, "B2GP-PLYP-D3(BJ)": 11.12, "CCSD(T)": 11.16}, {"member": "e⁻ + SiH3(NCO) → SiH3⁺ + NCO + 2 e⁻ (X = NCO, isocyanato)", "ωB97M-V": 12.96, "PBE0-D3(BJ)": 13.07, "r²SCAN-D4": 13.08, "B2GP-PLYP-D3(BJ)": 13.08, "CCSD(T)": 13.05}, {"member": "e⁻ + SiH3(NH2) → SiH3⁺ + NH2 + 2 e⁻ (X = NH2, amido)", "ωB97M-V": 12.37, "PBE0-D3(BJ)": 12.4, "r²SCAN-D4": 12.39, "B2GP-PLYP-D3(BJ)": 12.32, "CCSD(T)": 12.43}, {"member": "e⁻ + SiH3(NHMe) → SiH3⁺ + NHMe + 2 e⁻ (X = NHMe, methylamido)", "ωB97M-V": 12.08, "PBE0-D3(BJ)": 12.09, "r²SCAN-D4": 12.07, "B2GP-PLYP-D3(BJ)": 12.06, "CCSD(T)": 12.17}, {"member": "e⁻ + SiH3(NHtBu) → SiH3⁺ + NHtBu + 2 e⁻ (X = NHtBu, tert-butylamido)", "ωB97M-V": 12.13, "PBE0-D3(BJ)": 12.13, "r²SCAN-D4": 12.11, "B2GP-PLYP-D3(BJ)": 12.1, "CCSD(T)": 12.21}, {"member": "e⁻ + SiH3(NMe2) → SiH3⁺ + NMe2 + 2 e⁻ (X = NMe2, dimethylamido)", "ωB97M-V": 11.81, "PBE0-D3(BJ)": 11.82, "r²SCAN-D4": 11.78, "B2GP-PLYP-D3(BJ)": 11.81, "CCSD(T)": 11.92}, {"member": "e⁻ + SiH3(NEtMe) → SiH3⁺ + NEtMe + 2 e⁻ (X = NEtMe, ethylmethylamido)", "ωB97M-V": 11.78, "PBE0-D3(BJ)": 11.79, "r²SCAN-D4": 11.75, "B2GP-PLYP-D3(BJ)": 11.78, "CCSD(T)": 11.9}, {"member": "e⁻ + SiH3(NEt2) → SiH3⁺ + NEt2 + 2 e⁻ (X = NEt2, diethylamido)", "ωB97M-V": 11.75, "PBE0-D3(BJ)": 11.77, "r²SCAN-D4": 11.72, "B2GP-PLYP-D3(BJ)": 11.76, "CCSD(T)": 11.88}, {"member": "e⁻ + SiH3(NiPr2) → SiH3⁺ + NiPr2 + 2 e⁻ (X = NiPr2, diisopropylamido)", "ωB97M-V": 11.76, "PBE0-D3(BJ)": 11.76, "r²SCAN-D4": 11.7, "B2GP-PLYP-D3(BJ)": 11.75, "CCSD(T)": 11.85}, {"member": "e⁻ + SiH3(NsBu2) → SiH3⁺ + NsBu2 + 2 e⁻ (X = NsBu2, di-sec-butylamido)", "ωB97M-V": 11.72, "PBE0-D3(BJ)": 11.73, "r²SCAN-D4": 11.66, "B2GP-PLYP-D3(BJ)": 11.71, "CCSD(T)": 11.81}, {"member": "e⁻ + SiH3(NC4H8) → SiH3⁺ + NC4H8 + 2 e⁻ (X = NC4H8, pyrrolidino)", "ωB97M-V": 11.77, "PBE0-D3(BJ)": 11.78, "r²SCAN-D4": 11.73, "B2GP-PLYP-D3(BJ)": 11.79, "CCSD(T)": 11.89}, {"member": "e⁻ + SiH3(NSi2H6) → SiH3⁺ + NSi2H6 + 2 e⁻ (X = NSi2H6, disilylamido)", "ωB97M-V": 12.65, "PBE0-D3(BJ)": 12.67, "r²SCAN-D4": 12.63, "B2GP-PLYP-D3(BJ)": 12.72, "CCSD(T)": 12.79}, {"member": "e⁻ + SiH3(hmds) → SiH3⁺ + hmds + 2 e⁻ (X = hmds, bis(trimethylsilyl)amido)", "ωB97M-V": 12.6, "PBE0-D3(BJ)": 12.61, "r²SCAN-D4": 12.55, "B2GP-PLYP-D3(BJ)": 12.65}, {"member": "e⁻ + SiH3(OH) → SiH3⁺ + OH + 2 e⁻ (X = OH, hydroxo)", "ωB97M-V": 13.23, "PBE0-D3(BJ)": 13.23, "r²SCAN-D4": 13.32, "B2GP-PLYP-D3(BJ)": 13.22, "CCSD(T)": 13.34}, {"member": "e⁻ + SiH3(OMe) → SiH3⁺ + OCH3 + 2 e⁻ (X = OMe, methoxo)", "ωB97M-V": 12.66, "PBE0-D3(BJ)": 12.62, "r²SCAN-D4": 12.68, "B2GP-PLYP-D3(BJ)": 12.71, "CCSD(T)": 12.83}, {"member": "e⁻ + SiH3(OEt) → SiH3⁺ + OEt + 2 e⁻ (X = OEt, ethoxo)", "note": "OEt keeps 1 imaginary mode, of up to 64i cm⁻¹, which pushing the atoms that way didn't remove.", "ωB97M-V": 12.65, "PBE0-D3(BJ)": 12.61, "r²SCAN-D4": 12.67, "B2GP-PLYP-D3(BJ)": 12.71, "CCSD(T)": 12.83}, {"member": "e⁻ + SiH3(OiPr) → SiH3⁺ + OiPr + 2 e⁻ (X = OiPr, isopropoxo)", "ωB97M-V": 12.73, "PBE0-D3(BJ)": 12.7, "r²SCAN-D4": 12.75, "B2GP-PLYP-D3(BJ)": 12.78, "CCSD(T)": 12.9}, {"member": "e⁻ + SiH3(OtBu) → SiH3⁺ + OtBu + 2 e⁻ (X = OtBu, tert-butoxo)", "ωB97M-V": 12.73, "PBE0-D3(BJ)": 12.69, "r²SCAN-D4": 12.74, "B2GP-PLYP-D3(BJ)": 12.78, "CCSD(T)": 12.89}, {"member": "e⁻ + SiH3(OCH2CF3) → SiH3⁺ + OCH2CF3 + 2 e⁻ (X = OCH2CF3, 2,2,2-trifluoroethoxo)", "ωB97M-V": 12.73, "PBE0-D3(BJ)": 12.69, "r²SCAN-D4": 12.74, "B2GP-PLYP-D3(BJ)": 12.78, "CCSD(T)": 12.9}, {"member": "e⁻ + SiH3(OPh) → SiH3⁺ + OPh + 2 e⁻ (X = OPh, phenoxo)", "note": "In the reference determinant of B2GP-PLYP-D3(BJ), OPh is a mixture of spins (⟨S²⟩ is 0.97, against 0.75 for a pure doublet), which makes B2GP-PLYP-D3(BJ) less sure.", "ωB97M-V": 11.93, "PBE0-D3(BJ)": 11.93, "r²SCAN-D4": 11.96, "B2GP-PLYP-D3(BJ)": 12.13, "CCSD(T)": 12.09}, {"member": "e⁻ + (SiH3)2O → SiH3⁺ + SiH3O + 2 e⁻ (X = OSiH3, siloxo)", "ωB97M-V": 13.45, "PBE0-D3(BJ)": 13.43, "r²SCAN-D4": 13.48, "B2GP-PLYP-D3(BJ)": 13.54, "CCSD(T)": 13.63}, {"member": "e⁻ + SiH3(OSiMe3) → SiH3⁺ + OSiMe3 + 2 e⁻ (X = OSiMe3, trimethylsiloxo)", "ωB97M-V": 13.48, "PBE0-D3(BJ)": 13.46, "r²SCAN-D4": 13.5, "B2GP-PLYP-D3(BJ)": 13.56, "CCSD(T)": 13.66}, {"member": "e⁻ + SiH3(SH) → SiH3⁺ + SH + 2 e⁻ (X = SH, sulfanyl)", "ωB97M-V": 11.74, "PBE0-D3(BJ)": 11.87, "r²SCAN-D4": 11.9, "B2GP-PLYP-D3(BJ)": 11.67, "CCSD(T)": 11.79}, {"member": "e⁻ + SiH3(SMe) → SiH3⁺ + SMe + 2 e⁻ (X = SMe, methanethiolato)", "ωB97M-V": 11.58, "PBE0-D3(BJ)": 11.69, "r²SCAN-D4": 11.72, "B2GP-PLYP-D3(BJ)": 11.54, "CCSD(T)": 11.65}, {"member": "e⁻ + SiH3(StBu) → SiH3⁺ + StBu + 2 e⁻ (X = StBu, tert-butanethiolato)", "ωB97M-V": 11.62, "PBE0-D3(BJ)": 11.74, "r²SCAN-D4": 11.76, "B2GP-PLYP-D3(BJ)": 11.58, "CCSD(T)": 11.69}, {"member": "e⁻ + SiH3(OAc) → SiH3⁺ + OAc + 2 e⁻ (X = OAc, acetato)", "ωB97M-V": 12.93, "PBE0-D3(BJ)": 12.78, "r²SCAN-D4": 12.7, "B2GP-PLYP-D3(BJ)": 12.85, "CCSD(T)": 13.01}, {"member": "e⁻ + SiH3(hfac) → SiH3⁺ + hfac + 2 e⁻ (X = hfac, hexafluoroacetylacetonato)", "ωB97M-V": 12.15, "PBE0-D3(BJ)": 12.17, "r²SCAN-D4": 12.2, "B2GP-PLYP-D3(BJ)": 12.3}, {"member": "e⁻ + SiH3(Me-amd) → SiH3⁺ + Me-amd + 2 e⁻ (X = Me-amd, N,N'-dimethylacetamidinato)", "ωB97M-V": 11.92, "PBE0-D3(BJ)": 11.94, "r²SCAN-D4": 11.89, "B2GP-PLYP-D3(BJ)": 12.01, "CCSD(T)": 12.03}, {"member": "e⁻ + SiH3(iPr-amd) → SiH3⁺ + iPr-amd + 2 e⁻ (X = iPr-amd, N,N'-diisopropylacetamidinato)", "ωB97M-V": 11.9, "PBE0-D3(BJ)": 11.94, "r²SCAN-D4": 11.87, "B2GP-PLYP-D3(BJ)": 11.99}, {"member": "e⁻ + SiH3(dmae) → SiH3⁺ + dmae + 2 e⁻ (X = dmae, 2-dimethylaminoethoxo)", "ωB97M-V": 12.72, "PBE0-D3(BJ)": 12.61, "r²SCAN-D4": 12.52, "B2GP-PLYP-D3(BJ)": 12.8, "CCSD(T)": 12.89}, {"member": "e⁻ + SiH3(dmp) → SiH3⁺ + dmp + 2 e⁻ (X = dmp, 3-dimethylaminopropyl)", "ωB97M-V": 11.7, "PBE0-D3(BJ)": 11.74, "r²SCAN-D4": 11.65, "B2GP-PLYP-D3(BJ)": 11.62, "CCSD(T)": 11.75}], "agreement": {"margin": 0.05, "all methods": {"on_each_member's_sign": {"agree": 52, "disagree": 0}, "on_each_pair's_order": {"agree": 1144, "disagree": 47, "too_close_to_tell": 135}}, "PBE0-D3(BJ) against ωB97M-V": {"on_each_member's_sign": {"agree": 52, "disagree": 0}, "on_each_pair's_order": {"agree": 1186, "disagree": 7, "too_close_to_tell": 133}, "mean_difference": 0.0306, "mean_absolute_difference_as_percent_of_the_mean_size": 0.4, "mean_absolute_difference_in_changes_between_members_as_percent_of_their_mean_size": 9.7}, "r²SCAN-D4 against ωB97M-V": {"on_each_member's_sign": {"agree": 52, "disagree": 0}, "on_each_pair's_order": {"agree": 1170, "disagree": 23, "too_close_to_tell": 133}, "mean_difference": 0.0171, "mean_absolute_difference_as_percent_of_the_mean_size": 0.6, "mean_absolute_difference_in_changes_between_members_as_percent_of_their_mean_size": 13.7}, "B2GP-PLYP-D3(BJ) against ωB97M-V": {"on_each_member's_sign": {"agree": 52, "disagree": 0}, "on_each_pair's_order": {"agree": 1202, "disagree": 2, "too_close_to_tell": 122}, "mean_difference": -0.000192, "mean_absolute_difference_as_percent_of_the_mean_size": 0.5, "mean_absolute_difference_in_changes_between_members_as_percent_of_their_mean_size": 10.5}, "CCSD(T) against ωB97M-V": {"on_each_member's_sign": {"agree": 49, "disagree": 0}, "on_each_pair's_order": {"agree": 1077, "disagree": 0, "too_close_to_tell": 99}, "mean_difference": 0.1, "mean_absolute_difference_as_percent_of_the_mean_size": 0.8, "mean_absolute_difference_in_changes_between_members_as_percent_of_their_mean_size": 6.3}}}, {"quantity": "the threshold at 0 K of dissociative attachment, with the electron on what remains, in eV", "methods_and_checks": ["A threshold is the least energy that an electron has to bring for the parts at rest, with no barrier or resonance calculated, and a negative one means that the step gives out energy. Single points in PySCF, in a triple-zeta basis with diffuse functions (quadruple zeta for CCSD(T)), on ωB97X-D3(BJ) structures, with a shared spin–orbit shift and, unless the value is vertical, zero-point energy. A member may never have been made. Each ion has the lowest form that any start reached. Other isomers weren't searched for, and may lie lower. Thresholds of attachment aren't checked against measurements."], "members": [{"member": "e⁻ + SiCpH3 → SiH3⁻ + Cp (X = Cp)", "ωB97M-V": 1.56, "PBE0-D3(BJ)": 1.55, "r²SCAN-D4": 1.44, "B2GP-PLYP-D3(BJ)": 1.75, "CCSD(T)": 1.64}, {"member": "e⁻ + Si(allyl)H3 → SiH3⁻ + allyl (X = allyl, allyl)", "ωB97M-V": 1.65, "PBE0-D3(BJ)": 1.57, "r²SCAN-D4": 1.4, "B2GP-PLYP-D3(BJ)": 1.78, "CCSD(T)": 1.69}, {"member": "e⁻ + SiH4 → SiH3⁻ + H (X = H)", "ωB97M-V": 2.47, "PBE0-D3(BJ)": 2.39, "r²SCAN-D4": 2.44, "B2GP-PLYP-D3(BJ)": 2.57, "CCSD(T)": 2.52}, {"member": "e⁻ + SiH3Me → SiH3⁻ + CH3 (X = Me)", "ωB97M-V": 2.37, "PBE0-D3(BJ)": 2.32, "r²SCAN-D4": 2.18, "B2GP-PLYP-D3(BJ)": 2.43, "CCSD(T)": 2.36}, {"member": "e⁻ + SiH3Et → SiH3⁻ + C2H5 (X = Et)", "ωB97M-V": 2.18, "PBE0-D3(BJ)": 2.11, "r²SCAN-D4": 1.96, "B2GP-PLYP-D3(BJ)": 2.27, "CCSD(T)": 2.19}, {"member": "e⁻ + SiH3(nPr) → SiH3⁻ + nPr (X = nPr, propyl)", "ωB97M-V": 2.19, "PBE0-D3(BJ)": 2.13, "r²SCAN-D4": 1.99, "B2GP-PLYP-D3(BJ)": 2.28, "CCSD(T)": 2.22}, {"member": "e⁻ + SiH3(iPr) → SiH3⁻ + iPr (X = iPr, isopropyl)", "ωB97M-V": 2.01, "PBE0-D3(BJ)": 1.92, "r²SCAN-D4": 1.78, "B2GP-PLYP-D3(BJ)": 2.11, "CCSD(T)": 2.06}, {"member": "e⁻ + SiH3(nBu) → SiH3⁻ + nBu (X = nBu, butyl)", "ωB97M-V": 2.21, "PBE0-D3(BJ)": 2.14, "r²SCAN-D4": 2.0, "B2GP-PLYP-D3(BJ)": 2.31, "CCSD(T)": 2.24}, {"member": "e⁻ + SiH3(iBu) → SiH3⁻ + iBu (X = iBu, isobutyl)", "ωB97M-V": 2.22, "PBE0-D3(BJ)": 2.14, "r²SCAN-D4": 2.0, "B2GP-PLYP-D3(BJ)": 2.3, "CCSD(T)": 2.24}, {"member": "e⁻ + SiH3(tBu) → SiH3⁻ + tBu (X = tBu, tert-butyl)", "ωB97M-V": 1.93, "PBE0-D3(BJ)": 1.81, "r²SCAN-D4": 1.67, "B2GP-PLYP-D3(BJ)": 2.05, "CCSD(T)": 2.0}, {"member": "e⁻ + SiH3(CH2tBu) → SiH3⁻ + CH2tBu (X = CH2tBu, neopentyl)", "ωB97M-V": 2.23, "PBE0-D3(BJ)": 2.15, "r²SCAN-D4": 2.01, "B2GP-PLYP-D3(BJ)": 2.31, "CCSD(T)": 2.24}, {"member": "e⁻ + SiH3(CH2SiMe3) → SiH3⁻ + CH2SiMe3 (X = CH2SiMe3, trimethylsilylmethyl)", "ωB97M-V": 2.36, "PBE0-D3(BJ)": 2.31, "r²SCAN-D4": 2.17, "B2GP-PLYP-D3(BJ)": 2.46, "CCSD(T)": 2.37}, {"member": "e⁻ + SiH3(CH2Ph) → SiH3⁻ + CH2Ph (X = CH2Ph, benzyl)", "note": "In the reference determinant of B2GP-PLYP-D3(BJ), CH2Ph is a mixture of spins (⟨S²⟩ is 0.95, against 0.75 for a pure doublet), which makes B2GP-PLYP-D3(BJ) less sure.", "ωB97M-V": 1.81, "PBE0-D3(BJ)": 1.73, "r²SCAN-D4": 1.57, "B2GP-PLYP-D3(BJ)": 2.06, "CCSD(T)": 1.84}, {"member": "e⁻ + SiH3(CF3) → SiH3⁻ + CF3 (X = CF3, trifluoromethyl)", "ωB97M-V": 2.27, "PBE0-D3(BJ)": 2.09, "r²SCAN-D4": 2.03, "B2GP-PLYP-D3(BJ)": 2.31, "CCSD(T)": 2.27}, {"member": "e⁻ + SiH3(vinyl) → SiH3⁻ + C2H3 (X = vinyl, vinyl)", "ωB97M-V": 2.68, "PBE0-D3(BJ)": 2.62, "r²SCAN-D4": 2.48, "B2GP-PLYP-D3(BJ)": 2.82, "CCSD(T)": 2.7}, {"member": "e⁻ + SiH3Ph → SiH3⁻ + Ph (X = Ph)", "ωB97M-V": 2.75, "PBE0-D3(BJ)": 2.67, "r²SCAN-D4": 2.53, "B2GP-PLYP-D3(BJ)": 2.92, "CCSD(T)": 2.79}, {"member": "e⁻ + Si2H6 → SiH3⁻ + SiH3 (X = SiH3, silyl)", "ωB97M-V": 1.84, "PBE0-D3(BJ)": 1.84, "r²SCAN-D4": 1.74, "B2GP-PLYP-D3(BJ)": 1.96, "CCSD(T)": 1.85}, {"member": "e⁻ + SiH3(SiMe3) → SiH3⁻ + SiMe3 (X = SiMe3, trimethylsilyl)", "ωB97M-V": 1.96, "PBE0-D3(BJ)": 1.93, "r²SCAN-D4": 1.83, "B2GP-PLYP-D3(BJ)": 2.06, "CCSD(T)": 1.97}, {"member": "e⁻ + SiH3F → SiH3⁻ + F (X = F)", "ωB97M-V": 5.0, "PBE0-D3(BJ)": 4.86, "r²SCAN-D4": 4.98, "B2GP-PLYP-D3(BJ)": 5.15, "CCSD(T)": 5.07}, {"member": "e⁻ + SiH3Cl → SiH3⁻ + Cl (X = Cl)", "ωB97M-V": 3.25, "PBE0-D3(BJ)": 3.23, "r²SCAN-D4": 3.25, "B2GP-PLYP-D3(BJ)": 3.33, "CCSD(T)": 3.23}, {"member": "e⁻ + SiH3Br → SiH3⁻ + Br (X = Br)", "ωB97M-V": 2.46, "PBE0-D3(BJ)": 2.54, "r²SCAN-D4": 2.56, "B2GP-PLYP-D3(BJ)": 2.62, "CCSD(T)": 2.5}, {"member": "e⁻ + SiH3I → SiH3⁻ + I (X = I)", "ωB97M-V": 1.66, "PBE0-D3(BJ)": 1.79, "r²SCAN-D4": 1.76, "B2GP-PLYP-D3(BJ)": 1.86, "CCSD(T)": 1.69}, {"member": "e⁻ + SiH3(NCO) → SiH3⁻ + NCO (X = NCO, isocyanato)", "ωB97M-V": 3.54, "PBE0-D3(BJ)": 3.54, "r²SCAN-D4": 3.47, "B2GP-PLYP-D3(BJ)": 3.82, "CCSD(T)": 3.59}, {"member": "e⁻ + SiH3(NH2) → SiH3⁻ + NH2 (X = NH2, amido)", "ωB97M-V": 2.95, "PBE0-D3(BJ)": 2.86, "r²SCAN-D4": 2.78, "B2GP-PLYP-D3(BJ)": 3.06, "CCSD(T)": 2.96}, {"member": "e⁻ + SiH3(NHMe) → SiH3⁻ + NHMe (X = NHMe, methylamido)", "ωB97M-V": 2.66, "PBE0-D3(BJ)": 2.56, "r²SCAN-D4": 2.46, "B2GP-PLYP-D3(BJ)": 2.8, "CCSD(T)": 2.7}, {"member": "e⁻ + SiH3(NHtBu) → SiH3⁻ + NHtBu (X = NHtBu, tert-butylamido)", "ωB97M-V": 2.7, "PBE0-D3(BJ)": 2.6, "r²SCAN-D4": 2.5, "B2GP-PLYP-D3(BJ)": 2.84, "CCSD(T)": 2.74}, {"member": "e⁻ + SiH3(NMe2) → SiH3⁻ + NMe2 (X = NMe2, dimethylamido)", "ωB97M-V": 2.39, "PBE0-D3(BJ)": 2.28, "r²SCAN-D4": 2.17, "B2GP-PLYP-D3(BJ)": 2.55, "CCSD(T)": 2.46}, {"member": "e⁻ + SiH3(NEtMe) → SiH3⁻ + NEtMe (X = NEtMe, ethylmethylamido)", "ωB97M-V": 2.36, "PBE0-D3(BJ)": 2.25, "r²SCAN-D4": 2.14, "B2GP-PLYP-D3(BJ)": 2.52, "CCSD(T)": 2.43}, {"member": "e⁻ + SiH3(NEt2) → SiH3⁻ + NEt2 (X = NEt2, diethylamido)", "ωB97M-V": 2.33, "PBE0-D3(BJ)": 2.23, "r²SCAN-D4": 2.11, "B2GP-PLYP-D3(BJ)": 2.5, "CCSD(T)": 2.41}, {"member": "e⁻ + SiH3(NiPr2) → SiH3⁻ + NiPr2 (X = NiPr2, diisopropylamido)", "ωB97M-V": 2.34, "PBE0-D3(BJ)": 2.23, "r²SCAN-D4": 2.09, "B2GP-PLYP-D3(BJ)": 2.49, "CCSD(T)": 2.38}, {"member": "e⁻ + SiH3(NsBu2) → SiH3⁻ + NsBu2 (X = NsBu2, di-sec-butylamido)", "ωB97M-V": 2.3, "PBE0-D3(BJ)": 2.19, "r²SCAN-D4": 2.04, "B2GP-PLYP-D3(BJ)": 2.45, "CCSD(T)": 2.34}, {"member": "e⁻ + SiH3(NC4H8) → SiH3⁻ + NC4H8 (X = NC4H8, pyrrolidino)", "ωB97M-V": 2.35, "PBE0-D3(BJ)": 2.24, "r²SCAN-D4": 2.12, "B2GP-PLYP-D3(BJ)": 2.53, "CCSD(T)": 2.42}, {"member": "e⁻ + SiH3(NSi2H6) → SiH3⁻ + NSi2H6 (X = NSi2H6, disilylamido)", "ωB97M-V": 3.23, "PBE0-D3(BJ)": 3.13, "r²SCAN-D4": 3.02, "B2GP-PLYP-D3(BJ)": 3.46, "CCSD(T)": 3.32}, {"member": "e⁻ + SiH3(hmds) → SiH3⁻ + hmds (X = hmds, bis(trimethylsilyl)amido)", "ωB97M-V": 3.18, "PBE0-D3(BJ)": 3.08, "r²SCAN-D4": 2.94, "B2GP-PLYP-D3(BJ)": 3.39}, {"member": "e⁻ + SiH3(OH) → SiH3⁻ + OH (X = OH, hydroxo)", "ωB97M-V": 3.81, "PBE0-D3(BJ)": 3.69, "r²SCAN-D4": 3.71, "B2GP-PLYP-D3(BJ)": 3.96, "CCSD(T)": 3.87}, {"member": "e⁻ + SiH3(OMe) → SiH3⁻ + OCH3 (X = OMe, methoxo)", "ωB97M-V": 3.24, "PBE0-D3(BJ)": 3.08, "r²SCAN-D4": 3.07, "B2GP-PLYP-D3(BJ)": 3.45, "CCSD(T)": 3.36}, {"member": "e⁻ + SiH3(OEt) → SiH3⁻ + OEt (X = OEt, ethoxo)", "note": "OEt keeps 1 imaginary mode, of up to 64i cm⁻¹, which pushing the atoms that way didn't remove.", "ωB97M-V": 3.23, "PBE0-D3(BJ)": 3.07, "r²SCAN-D4": 3.06, "B2GP-PLYP-D3(BJ)": 3.45, "CCSD(T)": 3.36}, {"member": "e⁻ + SiH3(OiPr) → SiH3⁻ + OiPr (X = OiPr, isopropoxo)", "ωB97M-V": 3.31, "PBE0-D3(BJ)": 3.16, "r²SCAN-D4": 3.14, "B2GP-PLYP-D3(BJ)": 3.52, "CCSD(T)": 3.43}, {"member": "e⁻ + SiH3(OtBu) → SiH3⁻ + OtBu (X = OtBu, tert-butoxo)", "ωB97M-V": 3.31, "PBE0-D3(BJ)": 3.15, "r²SCAN-D4": 3.13, "B2GP-PLYP-D3(BJ)": 3.52, "CCSD(T)": 3.42}, {"member": "e⁻ + SiH3(OCH2CF3) → SiH3⁻ + OCH2CF3 (X = OCH2CF3, 2,2,2-trifluoroethoxo)", "ωB97M-V": 3.31, "PBE0-D3(BJ)": 3.15, "r²SCAN-D4": 3.13, "B2GP-PLYP-D3(BJ)": 3.52, "CCSD(T)": 3.43}, {"member": "e⁻ + SiH3(OPh) → SiH3⁻ + OPh (X = OPh, phenoxo)", "note": "In the reference determinant of B2GP-PLYP-D3(BJ), OPh is a mixture of spins (⟨S²⟩ is 0.97, against 0.75 for a pure doublet), which makes B2GP-PLYP-D3(BJ) less sure.", "ωB97M-V": 2.51, "PBE0-D3(BJ)": 2.4, "r²SCAN-D4": 2.35, "B2GP-PLYP-D3(BJ)": 2.87, "CCSD(T)": 2.62}, {"member": "e⁻ + (SiH3)2O → SiH3⁻ + SiH3O (X = OSiH3, siloxo)", "ωB97M-V": 4.03, "PBE0-D3(BJ)": 3.89, "r²SCAN-D4": 3.87, "B2GP-PLYP-D3(BJ)": 4.28, "CCSD(T)": 4.16}, {"member": "e⁻ + SiH3(OSiMe3) → SiH3⁻ + OSiMe3 (X = OSiMe3, trimethylsiloxo)", "ωB97M-V": 4.06, "PBE0-D3(BJ)": 3.92, "r²SCAN-D4": 3.89, "B2GP-PLYP-D3(BJ)": 4.3, "CCSD(T)": 4.19}, {"member": "e⁻ + SiH3(SH) → SiH3⁻ + SH (X = SH, sulfanyl)", "ωB97M-V": 2.32, "PBE0-D3(BJ)": 2.33, "r²SCAN-D4": 2.29, "B2GP-PLYP-D3(BJ)": 2.41, "CCSD(T)": 2.32}, {"member": "e⁻ + SiH3(SMe) → SiH3⁻ + SMe (X = SMe, methanethiolato)", "ωB97M-V": 2.16, "PBE0-D3(BJ)": 2.15, "r²SCAN-D4": 2.11, "B2GP-PLYP-D3(BJ)": 2.28, "CCSD(T)": 2.18}, {"member": "e⁻ + SiH3(StBu) → SiH3⁻ + StBu (X = StBu, tert-butanethiolato)", "ωB97M-V": 2.2, "PBE0-D3(BJ)": 2.2, "r²SCAN-D4": 2.15, "B2GP-PLYP-D3(BJ)": 2.32, "CCSD(T)": 2.22}, {"member": "e⁻ + SiH3(OAc) → SiH3⁻ + OAc (X = OAc, acetato)", "ωB97M-V": 3.51, "PBE0-D3(BJ)": 3.24, "r²SCAN-D4": 3.09, "B2GP-PLYP-D3(BJ)": 3.59, "CCSD(T)": 3.54}, {"member": "e⁻ + SiH3(hfac) → SiH3⁻ + hfac (X = hfac, hexafluoroacetylacetonato)", "ωB97M-V": 2.73, "PBE0-D3(BJ)": 2.63, "r²SCAN-D4": 2.59, "B2GP-PLYP-D3(BJ)": 3.04}, {"member": "e⁻ + SiH3(Me-amd) → SiH3⁻ + Me-amd (X = Me-amd, N,N'-dimethylacetamidinato)", "ωB97M-V": 2.5, "PBE0-D3(BJ)": 2.4, "r²SCAN-D4": 2.28, "B2GP-PLYP-D3(BJ)": 2.75, "CCSD(T)": 2.56}, {"member": "e⁻ + SiH3(iPr-amd) → SiH3⁻ + iPr-amd (X = iPr-amd, N,N'-diisopropylacetamidinato)", "ωB97M-V": 2.48, "PBE0-D3(BJ)": 2.4, "r²SCAN-D4": 2.26, "B2GP-PLYP-D3(BJ)": 2.73}, {"member": "e⁻ + SiH3(dmae) → SiH3⁻ + dmae (X = dmae, 2-dimethylaminoethoxo)", "ωB97M-V": 3.3, "PBE0-D3(BJ)": 3.07, "r²SCAN-D4": 2.91, "B2GP-PLYP-D3(BJ)": 3.55, "CCSD(T)": 3.42}, {"member": "e⁻ + SiH3(dmp) → SiH3⁻ + dmp (X = dmp, 3-dimethylaminopropyl)", "ωB97M-V": 2.28, "PBE0-D3(BJ)": 2.2, "r²SCAN-D4": 2.04, "B2GP-PLYP-D3(BJ)": 2.36, "CCSD(T)": 2.29}], "agreement": {"margin": 0.05, "all methods": {"on_each_member's_sign": {"agree": 52, "disagree": 0}, "on_each_pair's_order": {"agree": 1144, "disagree": 47, "too_close_to_tell": 135}}, "PBE0-D3(BJ) against ωB97M-V": {"on_each_member's_sign": {"agree": 52, "disagree": 0}, "on_each_pair's_order": {"agree": 1188, "disagree": 7, "too_close_to_tell": 131}, "mean_difference": -0.0869, "mean_absolute_difference_as_percent_of_the_mean_size": 3.6, "mean_absolute_difference_in_changes_between_members_as_percent_of_their_mean_size": 9.6}, "r²SCAN-D4 against ωB97M-V": {"on_each_member's_sign": {"agree": 52, "disagree": 0}, "on_each_pair's_order": {"agree": 1170, "disagree": 23, "too_close_to_tell": 133}, "mean_difference": -0.173, "mean_absolute_difference_as_percent_of_the_mean_size": 6.8, "mean_absolute_difference_in_changes_between_members_as_percent_of_their_mean_size": 13.6}, "B2GP-PLYP-D3(BJ) against ωB97M-V": {"on_each_member's_sign": {"agree": 52, "disagree": 0}, "on_each_pair's_order": {"agree": 1203, "disagree": 2, "too_close_to_tell": 121}, "mean_difference": 0.16, "mean_absolute_difference_as_percent_of_the_mean_size": 6.1, "mean_absolute_difference_in_changes_between_members_as_percent_of_their_mean_size": 10.5}, "CCSD(T) against ωB97M-V": {"on_each_member's_sign": {"agree": 49, "disagree": 0}, "on_each_pair's_order": {"agree": 1078, "disagree": 0, "too_close_to_tell": 98}, "mean_difference": 0.0512, "mean_absolute_difference_as_percent_of_the_mean_size": 2.0, "mean_absolute_difference_in_changes_between_members_as_percent_of_their_mean_size": 6.1}}}]}